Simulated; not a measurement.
{"formula": "BaCeN2", "space_group": "P6_3/mmc", "property": "relaxed structure and formation energy", "method": {"name": "r²SCAN", "program": "dft", "known_error": "On compounds other than oxides and halides in our tests, it missed measured formation enthalpies by 0.06 eV per atom and volumes by 1.6% on average."}, "notes": ["A learned potential took the relaxation's first steps, and DFT finished it. No distortion of lower symmetry was looked for, except any that an order of spins or orbitals brings, so the crystal may be unstable against one.", "The hull is built from a list of measured and predicted phases of these elements, in the same method. Most of those were relaxed by a learned potential and then loosely by DFT, which in a few left the potential's cell as it was.", "The formation energy is relative to bcc Ba, fcc Ce and N₂ molecules."], "caution": "Some of these results are doubtful; see the notes after them.", "structure": {"cell": {"a": 3.669, "c": 12.651}, "sites": [["Ba", "2c", "1/3", "2/3", 0.25], ["Ce", "2a", 0, 0, 0], ["N", "4f", "1/3", "2/3", 0.5967]], "relaxed_in": "r²SCAN", "before_relaxation": {"source": "a calculated one from the Materials Project", "space_group": "P6_3/mmc", "cell": {"a": 3.68, "c": 12.678}, "sites": [["Ba", "2c", "1/3", "2/3", 0.25], ["Ce", "2a", 0, 0, 0], ["N", "4f", "1/3", "2/3", 0.5959]]}}, "values": {"formation_energy_eV_per_atom": -1.277, "energy_above_hull_meV_per_atom": 0, "cohesive_energy_eV_per_atom": 5.17, "band_gap_eV": 0.95, "gap_is_direct": false, "least_direct_gap_eV": 1.18, "density_g_per_cm3": 6.88, "volume_Å3_per_atom": 18.43, "magnetic_order": "none", "dimensions_of_bonding": 3, "is_polar": false, "nearest_neighbours_Å": {"Ce–N": 2.45, "Ba–N": 2.87}, "neighbours": {"Ba": "6 N at 2.87 Å [BaN₆ trigonal prism]", "Ce": "6 N at 2.45 Å and 6 Ce at 3.67 Å [CeN₆ octahedron, angles 83 to 97°]", "N": "3 Ce at 2.45 Å and 3 Ba at 2.87 Å"}, "shortest_distances_of_other_pairs_Å": {"Ba–Ba": 3.67, "Ba–Ce": 3.81}, "lowest_mixture_of_other_formulas": [{"formula": "Ce3N4", "space_group": "R-3m", "share_of_atoms": 0.583, "formation_energy_eV_per_atom": -1.582, "structure_is_by_analogy": true}, {"formula": "Ba12N7", "space_group": "P2/m", "share_of_atoms": 0.372, "formation_energy_eV_per_atom": -0.624, "structure_is_from": "our own calculations"}, {"formula": "BaN2", "space_group": "C2/c", "share_of_atoms": 0.044, "formation_energy_eV_per_atom": -0.68, "structure_is_from": "the Materials Project"}], "energy_above_that_mixture_meV_per_atom": -92}, "notes_on_the_results": {"notes": ["Through its 6 N, Ba shares edges with 6 Ba and 6 Ce, and corners with 6 Ce. Through its 6 N, Ce shares edges with 6 Ba and 6 Ce, and corners with 6 Ba.", "Learned potentials relaxed some other structures of this formula and put them higher, and DFT didn't calculate them, so one may still be lower. The nearest is in space group R-3m, and is estimated to lie about 25 meV per atom higher.", "The relaxed crystal is itself among the listed phases, one from the Materials Project, and the Materials Project or the COD lists a sample in its space group.", "No moments survive from a start with parallel spins.", "The band gap is indirect, from K to M. The least direct gap lies at M.", "At its size, the gap in r²SCAN is typically 20 to 40% too narrow, by our tests, and can be under half the real one."]}, "run_times": {"relaxation_and_ground_state": ["r²SCAN single point, 2 runs (8 atoms): 12 s (300 k-points) and 14 s (72 k-points, spin-polarised) on 4 vCPUs (Intel Xeon).", "r²SCAN relaxation (8 atoms, 192 k-points, 6 steps): 31 s on 4 vCPUs (AMD EPYC).", "r²SCAN single point with band energies (8 atoms, 243 k-points, bands at 102 k-points): 4 s on 16 vCPUs (AMD EPYC).", "r²SCAN single point with band energies, 2 runs (8 atoms, 243 k-points): 6 s (bands at 10 k-points) and 9 s (bands at 19 k-points) on 4 vCPUs.", "Together these used 5.9 vCPU-minutes."]}}